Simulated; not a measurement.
{"formula": "BiCu3S3", "space_group": "P2_12_12_1", "property": "the optical frequencies, with the atoms that move in each", "method": {"name": "lattice dynamics at Γ, starting from the crystal as relaxed in r²SCAN+D4", "program": "our DFT code", "run_in": "r²SCAN+D4", "as_run": ["Our DFT code calculated the vibrations at Γ from displacements in r²SCAN+D4, for the relaxed crystal."], "in_general": "The harmonic frequencies at the zone centre of the primitive cell are calculated in the ground state's own method and magnetic order, for a metal or an insulator. They leave out the longitudinal shift, anharmonicity and the rest of the zone, so they can't show that a crystal is stable. Against 15 or more crystals' measurements, r²SCAN's and HSE06's highest frequency was typically 2 or 3% off, more if soft. Our DFT code gives the force constants, or VASP the forces on displaced atoms, from which our own scripts take them. The scripts impose the crystal's symmetry and the acoustic sum rule, and find the modes."}, "notes": ["Our DFT code calculated the vibrations at Γ from displacements in r²SCAN+D4, for the relaxed crystal."], "values": {"lowest_optical_vibration_at_Γ_in_cm⁻¹": 30, "highest_vibration_at_Γ_without_the_longitudinal_shift_in_cm⁻¹": 356}, "structure": {"cell": {"a": 6.631, "b": 7.521, "c": 10.488}, "sites": [["Bi", "4a", 0.1257, 0.1833, 0.26], ["Cu", "4a", 0.0268, 0.5515, 0.5436], ["Cu", "4a", 0.0611, 0.1859, 0.5987], ["Cu", "4a", 0.1263, 0.3643, 0.9152], ["S", "4a", 0.0927, 0.8081, 0.4267], ["S", "4a", 0.1036, 0.8215, 0.0649], ["S", "4a", 0.1184, 0.5527, 0.7487]], "relaxed_in": "r²SCAN+D4", "starting_structure": "a measured one from the Crystallography Open Database"}, "notes_on_the_results": {"notes": ["Optical vibrations at Γ in cm⁻¹, each with the element that has the largest share of its kinetic energy: 30 (58% Bi), 38 (90% Cu), 38 (80% Cu), 38 (82% Cu), 41 (68% Cu), 43 (69% Bi), 48 (64% Bi), 49 (72% Bi), 49 (82% Bi), 53 (66% Bi), 54 (45% Cu), 58 (68% Cu), 60 (69% Cu), 60 (77% Cu), 62 (81% Cu), 62 (76% Cu), 63 (75% Cu), 64 (68% Cu), 65 (68% Cu), 66 (78% Cu), 68 (48% Cu), 70 (53% Cu), 72 (68% Bi), 73 (49% Cu), 74 (76% Cu), 79 (68% Cu), 83 (61% Cu), 84 (71% Cu), 89 (68% Cu), 91 (79% Cu), 93 (84% Cu), 100 (91% Cu), 102 (83% Cu), 103 (84% Cu), 107 (85% Cu), 120 (74% Cu), 123 (62% Cu), 128 (69% Cu), 133 (89% Cu), 137 (84% Cu), 142 (83% Cu), 147 (83% Cu), 155 (78% Cu), 158 (78% Cu), 158 (81% Cu), 219 (75% S), 221 (68% S), 222 (79% S), 223 (72% S), 235 (78% S), 237 (69% S), 237 (69% S), 238 (70% S), 242 (82% S), 244 (78% S), 253 (82% S), 253 (74% S), 267 (85% S), 268 (79% S), 268 (88% S), 269 (81% S), 278 (90% S), 279 (86% S), 283 (91% S), 288 (87% S), 300 (89% S), 300 (88% S), 308 (84% S), 310 (90% S), 311 (80% S), 318 (90% S), 320 (90% S), 321 (87% S), 322 (92% S), 323 (84% S), 339 (88% S), 342 (92% S), 352 (86% S), 355 (85% S), 355 (86% S), 356 (83% S). In a polar crystal these are the transverse frequencies.", "Each element's frequency in cm⁻¹, if one of its atoms moved in every primitive cell, all in step, with the other atoms held, as a root mean square over sites and directions: Bi 97, Cu 138 and S 267. The root mean square of all the frequencies at Γ, with the three acoustic ones as zero, is 200 cm⁻¹."]}, "run_times": {"this_calculation": ["Our DFT code, r²SCAN+D4 finite-difference Γ-point phonons with their ground state, 2 runs (28 atoms): 33 min (180 k-points) and 38 min (54 k-points) on 16 vCPUs."]}}